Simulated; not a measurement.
{"material": "A free film of monoclinic (P2₁/c) Hf0.5Zr0.5O2 with (101) faces, 3 layers of cations thick, at its crystal's own lattice, bare", "series": ["A free film of monoclinic (P2₁/c) Hf0.5Zr0.5O2 with (101) faces, at its crystal's own lattice, bare. What changes is the thickness.", "A free film of Hf0.5Zr0.5O2 with faces that come from the fluorite cube's {110}, 3 layers of cations thick, at its crystal's own lattice, bare. What changes is the phase and its face.", "A free film of a compound in the phase monoclinic (P2₁/c) with (101) faces, 3 layers of cations thick, at its crystal's own lattice, bare. What changes is the compound."], "method": "Plane-wave PAW DFT in VASP 6.6.1, with static nuclei and a 600 eV cutoff, on a neutral periodic film of Hf3Zr3O12 with 14 Å of vacuum and a dipole correction. It was cut from the crystal's r²SCAN+rVV10 structure (indexed on a cell of 5.107, 5.209 and 5.268 Å at 90.0°, 99.2° and 90.0°), with a face of 5.209 × 7.902 Å at 90.0°. Hf and Zr fill alternate planes, which cross the film. Energies are on a 2×1 k-mesh that is shifted off Γ. Levels are on a 2×2 one with Γ, which can miss a band's edge, and so are HSE06's energies, as differences from r²SCAN+rVV10's. One-shot HSE06 is HSE06's energy and levels on r²SCAN+rVV10's orbitals, without self-consistency. There is no vibrational energy, substrate or electrode. The learned potential PET-MAD, with an electrostatic term of ours, relaxed 1514 arrangements of a face on 3 cuts of the crystal, with the inside held, and then 50 whole films. It also relaxed 10 starts made from the forms that like films take at another thickness or strain, in a smaller cell or in a like compound, or from its own with Hf and Zr exchanged. This film comes from such a start. With steps from PET-MAD, r²SCAN+rVV10 relaxed 7 structures, and this is the lowest. The others ended +0.29, +1.45, +1.45, +1.45, +4.02 and +4.02 eV from it. One that only DFT keeps may have little or no barrier against leaving its phase. No larger cell was searched, and no other phase unless this film or a like one fell into it. Every atom was free, with no symmetry. The other functionals' values are single points on that structure and on its crystal's. By our own marks, a film keeps its phase if at most a twentieth of its middle layers' bonds break, as few are new, and as vectors they lie within 0.42 Å of the crystal's on average. A bond that moves by over 1.2 Å counts as broken.", "known_errors": ["r²SCAN+rVV10's bare surface energies, as means over Wulff shapes, against 17 measured on oxides, nearly all by calorimetry on powders: 28% off on average (our mark is 25%), and 7 are too large in size; the changes between them are 79% off (mark 50%), and 37 of 49 go the right way. This missed our marks. The measurements disagree too: monoclinic ZrO2 has 3.45 J/m² by its heat of solution (Radha et al., 2009), and 1.93 by that of adsorbing water (Drazin and Castro, 2015).", "r²SCAN+rVV10's shifts of the outer atoms, against 18 from diffraction on TiO2, Al2O3, MgO and ZnO: 64% off on average (our mark is 40%), and 12 are too large in size; 16 of 18 have the right sign. This missed our marks.", "The crystals' ionisation energies in HSE06, one-shot or self-consistent, against 9 from photoemission on oxides and GaN: 7% off on average (our mark is 10%), and 3 are too large in size; the changes between them are 71% off (mark 50%), and 24 of 27 go the right way. This missed our marks.", "A search with twice the effort, from another seed, found a lower form, by over 0.02 J/m², in 0 of 40 bare films that keep their phase. The largest gain was 0.00 J/m², or 0% of their mean surface energy.", "The records give the forms so found, but a film with no such start may have missed as much.", "In PBEsol, Quantum ESPRESSO's energies for each area differ from VASP's by 1.1% on average, in 82 of our bare films.", "On average over the 306 of our bare Hf0.5Zr0.5O2 films that had both, one-shot HSE06 differs from self-consistent HSE06 by 0.2% in the energy for each area, +0.05 eV (+0.6%) in the ionisation energy and +0.13 eV (+2.4%) in the gap."], "doubts": ["Some of these results are doubtful; see the notes after them."], "thickness_at_the_crystal's_density_nm": 0.5, "r²SCAN+rVV10_phase": "Of the 14 bonds that its middle has as cut, it has broken 7, and it has made 2 new. As vectors they lie 1.18 Å from the crystal's. The coordination there is 4.8. So it has left its phase, as it was cut.", "energies": {"about": "The film's energy over that of its crystal, for the area of its two faces, so it's their mean.", "excess_energy_J_per_m2": {"r²SCAN+rVV10": 1.45, "r²SCAN": 1.231, "PBEsol": 1.16, "LDA": 1.432, "one-shot HSE06": 1.095, "HSE06": 1.097, "spread_as_percent_of_the_main_value": 24}, "the_compound's_usual_phase": "monoclinic (P2₁/c)", "the_film's_energy_over_that_phase's_crystal_meV_per_cation": {"r²SCAN+rVV10": 1241.4, "r²SCAN": 1054.2, "PBEsol": 993.5, "LDA": 1226.2, "one-shot HSE06": 937.7, "HSE06": 939.1}}, "r²SCAN+rVV10_stress": {"about": "The film's stress beyond its crystal's, as the mean of its two faces. It's positive where a face would shrink, and x is along the cell's first axis.", "excess_stress_N_per_m": {"xx": 1.82, "yy": 1.76, "xy": -4.39}}, "levels_eV": {"the_top's_vacuum_over_the_bottom's": {"r²SCAN+rVV10": 0.11, "r²SCAN": 0.11, "PBEsol": 0.1, "LDA": 0.09, "HSE06": 0.1}, "about_the_edges": "Against the vacuum beside each face. The film's own edges are its last filled and first empty levels, wherever in the film they lie.", "the_film's_own_edges": {"r²SCAN+rVV10": {"top": {"ionisation_energy": 8.98, "electron_affinity": 3.96}, "bottom": {"ionisation_energy": 8.88, "electron_affinity": 3.85}, "gap": 5.03}, "one-shot HSE06": {"top": {"ionisation_energy": 9.76, "electron_affinity": 3.48}, "bottom": {"ionisation_energy": 9.65, "electron_affinity": 3.38}, "gap": 6.28}, "HSE06": {"top": {"ionisation_energy": 9.78, "electron_affinity": 3.62}, "bottom": {"ionisation_energy": 9.68, "electron_affinity": 3.52}, "gap": 6.16}}}, "r²SCAN+rVV10_structure": {"about": "Coordinations are Hoppe's effective ones, with their weighted bond lengths. An anion's charge is Bader's, with its hydrogens'. A face's anions are those down to 1.2 Å under its outer layer of cations.", "space_group_within_0.05_A": "P1", "its_cut_leaves_two_like_faces": true, "the_crystal": {"coordination": 6.7, "bond_A": 2.134, "bader_charge_e": 2.66, "anions": ["4 O on 3 cations at 2.09 Å, -1.31 e", "4 O on 4 cations at 2.20 Å, -1.36 e"]}, "layers_of_cations_from_the_top": {"coordination": [4.7, 4.8, 4.9], "bond_A": [2.071, 2.074, 2.075], "bader_charge_e": [2.58, 2.58, 2.58]}, "spacings_between_them_A": [1.121, 1.075], "their_changes_from_the_crystal's_percent": [-33.4, -36.0], "each_face's_anions_and_any_foreign_ones_inside": {"top": ["3 O on 2 cations at 1.94 Å, -1.19 e", "3 O on 4 cations at 2.26 Å, -1.39 e"], "bottom": ["3 O on 2 cations at 1.94 Å, -1.19 e", "3 O on 4 cations at 2.26 Å, -1.39 e"]}, "cell_A": [[5.209, 0.0, 0.0], [0.0, 7.902, 0.0], [0.0, 0.0, 18.5]], "fractional_positions": {"O": "0.7486 0.0662 0.6210; 0.0847 0.4028 0.6209; 0.4197 0.7321 0.6199; 0.2549 0.0632 0.5290; 0.9176 0.7349 0.5288; 0.5801 0.4027 0.5287; 0.7543 0.0634 0.4723; 0.0839 0.4017 0.4720; 0.4138 0.7359 0.4720; 0.2477 0.0661 0.3803; 0.9186 0.7356 0.3802; 0.5860 0.3985 0.3790", "Zr": "0.9152 0.2352 0.5618; 0.4174 0.2320 0.4400; 0.7529 0.5668 0.4396", "Hf": "0.5839 0.8992 0.5589; 0.2528 0.5673 0.5583; 0.0826 0.9010 0.4432"}}, "notes_on_the_results": {"doubts": ["This film has left the phase that it was cut from, so its values are those of the lowest form that was found, and its energy for each area isn't that phase's surface energy. "]}, "run_times": ["a crystal's r²SCAN+rVV10 relaxation in VASP, with steps from PET-MAD, 5 runs (12 to 24 atoms): 246 to 776 s each on 16 vCPUs (AMD EPYC, Intel Xeon).", "a search of the faces with the learned potential PET-MAD, 4 runs (18 atoms): 122 to 459 s each on 16 vCPUs (AMD EPYC, Intel Xeon).", "a film's r²SCAN+rVV10 relaxation in VASP, with steps from PET-MAD, 9 runs (18 atoms): 173 to 2,144 s each on 8 vCPUs (AMD EPYC, Intel Xeon).", "relaxations with the learned potential PET-MAD, 3 runs (18 atoms): 31 to 57 s each on 8 vCPUs (AMD EPYC, Intel Xeon).", "a film's single points in VASP, in r²SCAN+rVV10, r²SCAN, PBEsol and the LDA, with Bader's charges by critic2 (18 atoms): 226 s on 8 vCPUs (Intel Xeon).", "a film's one-shot HSE06 single point in VASP, after one in r²SCAN+rVV10 (18 atoms): 178 s on 16 vCPUs (AMD EPYC).", "a film's HSE06 single point in VASP, after one in r²SCAN+rVV10 (18 atoms): 785 s on 16 vCPUs (AMD EPYC).", "a crystal's single points in VASP, in r²SCAN+rVV10, r²SCAN, PBEsol and the LDA, with Bader's charges by critic2 (12 atoms): 245 s on 8 vCPUs (AMD EPYC).", "a crystal's one-shot HSE06 single point in VASP, after one in r²SCAN+rVV10, 2 runs (12 atoms): 210 to 292 s each on 8 vCPUs (AMD EPYC).", "a crystal's HSE06 single point in VASP, after one in r²SCAN+rVV10, 2 runs (12 atoms): 929 s each on 32 vCPUs (AMD EPYC, Intel Xeon).", "a crystal's single points in VASP, in r²SCAN+rVV10, r²SCAN, PBEsol and the LDA, with Bader's charges by critic2 (12 atoms): 322 s on 16 vCPUs (AMD EPYC)."]}